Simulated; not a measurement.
{"formula": "CdZn3Se4", "space_group": "P-43m", "property": "point defect", "of": {"defect": "Se on Zn's site"}, "method": {"name": "HSE06 supercell at one k-point, with the atoms held where r²SCAN left them after a search in PBEsol, and corrected for its size", "program": "VASP 6.6.1, with our DFT code for the band gap and the permittivities, and pydefect 0.10.1 for the correction", "known_error": "This sort of defect wasn't checked systematically, but donors' levels deeper than 0.1 eV were 0.3 eV from measured ones on average, and anion vacancies' 0.5 eV."}, "notes": ["Only the nearest neighbours are listed, so longer bonds may be left out.", "The remaining notes are on the crystal's structure and ground state.", "The gap in r²SCAN is typically 20 to 30% too narrow, by our tests."], "caution": "Some of these results are doubtful; see the notes after them.", "values": {"host_band_gap_eV": 2.1, "stable_charges": [2, 1, 0, -2], "transition_levels": [{"charges": "+2/+1", "above_valence_band_eV": 0.15, "below_conduction_band_eV": 1.95}, {"charges": "+1/0", "above_valence_band_eV": 0.53, "below_conduction_band_eV": 1.57}, {"charges": "0/-2", "above_valence_band_eV": 1.81, "below_conduction_band_eV": 0.29}]}, "structure": {"cell": {"a": 5.783}, "sites": [["Cd", "1a", 0, 0, 0], ["Zn", "3c", 0, 0.5, 0.5], ["Se", "4e", 0.2615, 0.2615, 0.2615]], "relaxed_in": "r²SCAN", "starting_structure": "a calculated one from the Materials Project"}, "ground_state": {"method": "r²SCAN", "program": "our DFT code", "energy_above_hull_meV_per_atom": 14, "magnetic_order": "none"}, "notes_on_the_results": {"notes": ["Charges from +4 to −2 were calculated, in a supercell of 48 atoms whose images lie 10.0 Å apart. There, at one mean-value k-point, away from Γ, VASP relaxed 24 defect structures with PBEsol, and then, with r²SCAN, the best at each charge that the defect held. A relaxation stops, often at its first step in the second functional, once it is predicted to gain under 4 meV more in the first or 8 meV in the second, and that gain is counted. One that runs out of steps may have up to 50 meV left. The size correction (after Kumagai and Oba) uses a static permittivity of 9.7.", "VASP then ran HSE06 on five of the defect's structures and on the perfect cell, with the atoms held. Those are the states that were stable in r²SCAN or might become so, and the hybrid hasn't tested any other charge. The valence-band top is the perfect cell's highest level, moved by r²SCAN's step from its k-point to the true top, and the gap of 2.1 eV is HSE06's by our DFT code.", "As the Fermi level rises through the gap, the defect's charge goes from +2 to +1, then 0, then −2. (+2/+1) lies 0.15 eV above the valence-band top and 1.95 eV below the conduction-band bottom. (+1/0) lies 0.53 eV above the valence-band top and 1.57 eV below the conduction-band bottom. (0/−2) lies 1.81 eV above the valence-band top and 0.29 eV below the conduction-band bottom. It takes more than one electron at once (negative U), and there the charge −1 lies 0.10 eV higher.", "Counting from the valence-band top, the study from r²SCAN's energies, in the same gap, has (+2/+1) at 0.15 eV; (+1/0) at 0.56 eV; (0/−2) at 1.72 eV.", "At a charge of +2, it has 4 Se at 2.57 to 2.63 Å, where Zn had 4 Se at 2.47 Å. At a charge of +1, with one unpaired electron and 78% of the atoms' spin on two Se, it has 4 Se at 2.51 to 3.06 Å, where Zn had 4 Se at 2.47 Å, and lies 0.5 Å off the site. At a charge of 0, it has 3 Se at 2.50 to 2.70 Å, where Zn had 4 Se at 2.47 Å (of which 1 Se is now 3.35 Å away), and lies 0.9 Å off the site. At a charge of −2, it has 2 Se at 2.46 to 2.95 Å, 1 Zn at 2.52 Å and 1 Cd at 2.75 Å, where Zn had 4 Se at 2.47 Å (of which 2 Se are now 3.46 to 3.62 Å away), and lies 1.7 Å off the site, and one Se atom has moved 1.3 Å away from the defect's site.", "That near the valence-band top, and at so high a charge, (+2/+1) may not lie in the gap at all, given the error of the correction for the cell's size. That near the conduction-band bottom, and at so high a charge, (0/−2) may not lie in the gap at all, given the error of the correction for the cell's size.", "The remaining notes are on the crystal's structure and ground state.", "Learned potentials relaxed some other structures of this formula and put them higher, and DFT didn't calculate them, so one may still be lower."]}, "run_times": {"this_property": ["Our DFT code, r²SCAN single point (8 atoms, 54 k-points): 6 s on 4 vCPUs (Intel Xeon).", "Our DFT code, HSE06 single point (8 atoms, 54 k-points): 16 s on 16 vCPUs (Intel Xeon).", "Our DFT code, r²SCAN single point with band energies (8 atoms, 5×5×5 k-mesh, bands at 4 k-points): 6 s on 4 vCPUs (Intel Xeon).", "Our DFT code, r²SCAN DFPT Γ-point phonons, permittivity and Born charges with their ground state (8 atoms, 5×5×5 k-mesh, 7×7×7 k-mesh for the density and further k-points of its own for the field's response): 54 s on 16 vCPUs (Intel Xeon).", "pydefect, finite-size charge corrections, 27 runs: 2 to 5 s each on 4 vCPUs (AMD EPYC), summing to 72 s.", "Its runs, timed or not, include those on the perfect crystal, and the semilocal search for the defect's structures."]}}